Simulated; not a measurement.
{"formula": "TlHgAsS3", "space_group": "Cmce", "property": "Seebeck coefficient against doping and temperature", "of": {"carriers": "electrons"}, "method": {"name": "Boltzmann equation at a constant relaxation time, on HSE06's bands with spin–orbit coupling, as our own script fitted them to its levels and r²SCAN's", "program": "The DFT code and BoltzTraP2 26.3.1", "known_error": "In our only tests with gaps over 1 eV in r²SCAN, on three oxides and TiCoSb, whose gaps reach 2.2 eV, it fell short of all 14 measured coefficients, typically by a third. Our checks add no k-points between the lines that a note describes, so a value can occasionally be off by several times what they show, above all where many bands cross near an edge, as in a supercell."}, "notes": ["Each mass is that of one parabolic band with as many electrons and the same conductivity or Seebeck coefficient.", "The values without an axis are for grains of all orientations side by side.", "While one sign of carrier conducts, the coefficient depends on how the relaxation time changes with energy, and not on its length. The second set of values has scattering in proportion to the density of states, which in doped crystals missed measurements by more, nearly always falling short, and sometimes had the wrong sign.", "Doping only moves the Fermi level in the static crystal's bands, which is crude at 10²¹ per cm³. Phonon drag and polarons are left out, and whether the crystal can be so doped or so heated isn't calculated.", "The remaining notes are on the crystal's structure and ground state.", "The gap in r²SCAN+rVV10 is typically 20 to 30% too narrow, by our tests."], "caution": "The crystal's structure or ground state is in some doubt; see the notes after the results.", "structure": {"cell": {"a": 8.156, "b": 9.096, "c": 16.223}, "sites": [["Tl", "8f", 0, 0.1627, 0.0498], ["Hg", "8e", 0.25, 0.3313, 0.25], ["As", "8f", 0, 0.0768, 0.3917], ["S", "8f", 0, 0.1403, 0.2591], ["S", "16g", 0.2191, 0.0774, 0.606]], "relaxed_in": "r²SCAN+rVV10", "starting_structure": "a measured one from the Crystallography Open Database"}, "values": {"net_doping_per_cm3": [1e+18, 1e+19, 1e+20, 1e+21], "seebeck_coefficient_microvolt_per_K": {"300 K": [-423, -231, -78, -66], "600 K": [-526, -331, -162, -97], "900 K": [-613, -416, -238, -117]}, "seebeck_coefficient_with_scattering_by_density_of_states_microvolt_per_K": {"300 K": [-374, -185, -39, -5], "600 K": [-457, -262, -81, 0], "900 K": [-514, -317, -129, -10]}, "seebeck_coefficient_by_axis_microvolt_per_K": {"a": {"300 K": [-427, -234, -79, -81], "600 K": [-528, -333, -163, -108], "900 K": [-616, -420, -242, -120]}, "b": {"300 K": [-419, -227, -69, -81], "600 K": [-516, -320, -152, -112], "900 K": [-607, -411, -236, -127]}, "c": {"300 K": [-423, -231, -79, -58], "600 K": [-527, -332, -164, -92], "900 K": [-613, -416, -237, -114]}}, "conductivity_over_relaxation_time_1e18_per_ohm_m_s": {"300 K": [0.06, 0.59, 5.4, 36], "600 K": [0.053, 0.53, 4.8, 34], "900 K": [0.045, 0.44, 4.1, 30]}, "conductivity_over_relaxation_time_by_axis_1e18_per_ohm_m_s": {"a": {"300 K": [0.032, 0.32, 3.0, 21], "600 K": [0.029, 0.29, 2.7, 20], "900 K": [0.025, 0.25, 2.3, 18]}, "b": {"300 K": [0.026, 0.25, 2.1, 13], "600 K": [0.021, 0.21, 1.8, 13], "900 K": [0.017, 0.17, 1.6, 12]}, "c": {"300 K": [0.12, 1.2, 11, 74], "600 K": [0.11, 1.1, 9.9, 69], "900 K": [0.092, 0.92, 8.6, 62]}}, "undoped_seebeck_coefficient_microvolt_per_K": {"900 K": -576}, "undoped_seebeck_coefficient_with_scattering_by_density_of_states_microvolt_per_K": {"900 K": -1048}, "undoped_seebeck_coefficient_by_axis_microvolt_per_K": {"a": {"900 K": -63}, "b": {"900 K": null}, "c": {"900 K": -1000}}, "undoped_conductivity_over_relaxation_time_1e18_per_ohm_m_s": {"900 K": 2.4e-05}, "undoped_conductivity_over_relaxation_time_by_axis_1e18_per_ohm_m_s": {"a": {"900 K": 1.8e-05}, "b": {"900 K": 1.3e-05}, "c": {"900 K": 4.1e-05}}, "undoped_carriers_of_each_sign_per_cm3": {"900 K": 400000000000000.0}, "fermi_level_above_the_conduction_band_bottom_eV": {"300 K": [-0.06, 0.0, 0.12, 0.36], "600 K": [-0.18, -0.06, 0.09, 0.33], "900 K": [-0.34, -0.16, 0.04, 0.3]}, "conductivity_mass_in_electron_masses": {"300 K": [0.47, 0.47, 0.52, 0.77], "600 K": [0.53, 0.53, 0.59, 0.83], "900 K": [0.63, 0.63, 0.68, 0.93]}, "seebeck_mass_in_electron_masses": {"300 K": [0.58, 0.58, 0.58, 2.2], "600 K": [0.64, 0.65, 0.74, 1.7], "900 K": [0.84, 0.85, 0.95, 1.5]}, "highest_power_factor_over_relaxation_time_1e10_W_per_m_K2_s": {"300 K": 16, "600 K": 32, "900 K": 42}, "doping_at_that_power_factor_per_cm3": {"300 K": 1e+21, "600 K": 1e+21, "900 K": 8e+20}, "seebeck_coefficient_at_that_power_factor_microvolt_per_K": {"300 K": -66, "600 K": -97, "900 K": -127}, "with_a_coefficient_of_at_least_100_microvolt_per_K": {"highest_power_factor_over_relaxation_time_1e10_W_per_m_K2_s": {"300 K": 3.9, "600 K": 32}, "doping_at_that_power_factor_per_cm3": {"300 K": 4e+19, "600 K": 9e+20}, "seebeck_coefficient_at_that_power_factor_microvolt_per_K": {"300 K": -138, "600 K": -100}}, "gap_of_these_bands_eV": 2.03}, "ground_state": {"method": "r²SCAN+rVV10", "program": "dft", "energy_above_hull_meV_per_atom": 1, "magnetic_order": "none"}, "notes_on_the_results": {"notes": ["The bands are r²SCAN's, corrected by a fit to HSE06's own levels at 34 k-points. Near the edges the fit misses a point that is left out of it by about 6 meV, on average.", "The bands have a gap of 2.03 eV, against a gap of 1.51 eV in r²SCAN with spin–orbit coupling.", "The sums count the calculated bands' states within 1.2 eV of the band edges, with BoltzTraP2's limit on the Fermi function's argument (fd._FD_XMAX) set to 60. For the second set, our script finds the mean squared velocity at each energy in bins of 0.005 meV, on up to eight randomly shifted k-meshes.", "BoltzTraP2 interpolated the bands from 620 k-points that symmetry leaves distinct, and misses further points near the edges by about 2 meV. The crystal's lattice planes lie up to 16.2 Å apart, so each k-point near a band edge was put on a line of 16 across the zone, at right angles to those planes. As a check, the sums were repeated with lines of half as many, and with a Fourier series that is smoother from one line to the next, each time with other random shifts. That changes the given tables of Seebeck coefficients and conductivities by 4% or less, with a coefficient's size taken as at least 86 μV/K and at most 500. Any that it changes by over 5%, or doesn't give, is null, as is an axis's coefficient wherever its conductivity is. So is any mass or power factor that rests on one, or itself changes by over 10%, or whose best doping isn't settled.", "The undoped values hang on the gap, and the coefficient above all on the assumption that electrons and holes have the same relaxation time. At 900 K they hold only for a perfect crystal, since a real one's defects can outnumber so few carriers. At 300 and 600 K so few carriers cross the gap that they aren't given.", "The highest power factor is sought among the dopings of 10¹⁷ to 10²¹ per cm³ that give the coefficient the carriers' own sign, and leave the Fermi level within 0.5 eV of the gap. At 300 and 600 K it is still rising at one of those limits. At 300 and 600 K its coefficient is under 100 μV/K in size, so the carriers' own conduction of heat would leave a poor thermoelectric.", "The remaining notes are on the crystal's structure and ground state.", "Learned potentials relaxed some other structures of this formula and put them higher, and DFT didn't calculate them, so one may still be lower."]}, "run_times": {"this_property": ["r²SCAN single point (24 atoms, 16 k-points): 20 s on 4 vCPUs (AMD EPYC).", "r²SCAN single point (24 atoms, 64 k-points): 12 s on 16 vCPUs (AMD EPYC).", "r²SCAN single point with band energies, 2 runs (24 atoms, 16 k-points): 13 s (bands at 24 k-points) and 14 s (bands at 41 k-points) on 16 vCPUs (AMD EPYC).", "r²SCAN single point with band energies, 2 runs (24 atoms, 16 k-points, bands at 10 k-points): 29 to 38 s each on 4 vCPUs (AMD EPYC).", "r²SCAN+SOC single point with band energies, 9 runs (24 atoms, 16 k-points): from 25 s (bands at 4 k-points) to 88 s (bands at 44 k-points) on 16 vCPUs (Intel Xeon), summing to 7.8 min.", "Gaussian-process model of a hybrid's correction to the bands, 3 runs: 1 to 2 s each on 4 vCPUs, summing to 4 s.", "HSE06+SOC single point with band energies, 5 runs (24 atoms, 9 k-points, bands at 6 k-points, light settings): 1.8 to 3.6 min each on 32 vCPUs (Intel Xeon), summing to 13 min.", "r²SCAN+SOC single point with band energies, 8 runs (24 atoms, 16 k-points): from 53 s to 3.4 min (both of those: bands at 56 k-points) on 16 vCPUs (Intel Xeon), summing to 16 min.", "BoltzTraP2, band interpolation and Boltzmann transport, 3 runs (24 atoms, 18 bands): from 18 s (336 irreducible k-points) to 19 s (620 irreducible k-points) on 4 vCPUs (Intel Xeon), summing to 56 s.", "Together these used 14 vCPU-hours."]}}